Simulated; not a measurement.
{"formula": "InSbTe2", "space_group": "P2_1/m", "property": "electric field gradients and quadrupole couplings", "method": {"name": "r²SCAN+rVV10", "program": "dft", "known_error": "In our tests on 74 crystals, 83 quadrupole couplings of various elements lay typically 10% from the measured ones, and within 25% four times in five, though small ones can be far off."}, "notes": ["The gradients are for atoms at rest. Vzz is the tensor's principal value of largest size. A coupling is the size of eQVzz/h, for the isotope's tabulated quadrupole moment Q (Stone, IAEA, INDC(NDS)-0833, 2021). A site's number counts its element's sites in the structure's order.", "Spin–orbit coupling is left out, which can move the gradients at and beside In, Sb and Te. In our tests it moved some heavy elements' by next to nothing, and Bi's in Bi₂Se₃ by over half."], "caution": "Some of these results are doubtful; see the notes after them.", "values": {"sites": {"In": {"Vzz_1e21_V_per_m2": 4.33, "asymmetry": 0.04, "isotope": "115In", "quadrupole_coupling_size_MHz": 80.8, "highest_NQR_line_MHz": 13.5}, "Sb": {"Vzz_1e21_V_per_m2": 8.3, "asymmetry": 0.06, "Vzz_axis": "towards a neighbouring Te", "isotope": "121Sb", "quadrupole_coupling_size_MHz": 109, "highest_NQR_line_MHz": 32.7}, "Te1": {"Vzz_1e21_V_per_m2": -24.7, "asymmetry": 0.01}, "Te2": {"Vzz_1e21_V_per_m2": 12.5, "asymmetry": 0.05}}}, "structure": {"cell": {"a": 4.458, "b": 4.457, "c": 12.799, "beta": 99.96}, "sites": [["In", "2e", 0.0658, 0.25, 0.1288], ["Sb", "2e", 0.3209, 0.25, 0.6427], ["Te", "2e", 0.1882, 0.25, 0.3755], ["Te", "2e", 0.4322, 0.25, 0.8671]], "relaxed_in": "r²SCAN+rVV10", "starting_structure": "a calculated one from the Alexandria database"}, "ground_state": {"method": "r²SCAN+rVV10", "program": "dft", "energy_above_hull_meV_per_atom": 108, "magnetic_order": "none"}, "notes_on_the_results": {"notes": ["By Löwdin's projections, Sb's p orbital along the axis of Vzz holds 0.88 electrons, and the two across it 1.00 each on average. These counts move charge from anions to cations, so they compare only between sites with like neighbours, and to about 0.03 electron. In our tests an imbalance of under 0.2 electron followed the gradient poorly.", "At In, Te1 and Te2, a coarser mesh of k-points may change the gradient by up to a quarter, or by 0.04 × 10²¹ V/m² where it is small.", "The remaining notes are on the crystal's structure and ground state.", "The crystal's structure is within 0.1 Å of space group Cmcm.", "Another structure of this formula, one built by analogy with a form of TlSbTe₂, in space group R-3m, lies 20 meV per atom below the crystal."]}, "run_times": {"this_property": ["r²SCAN+rVV10 single point with electric field gradients, 2 runs (8 atoms): 22 s (792 k-points) and 30 s (1,650 k-points) on 16 vCPUs (AMD EPYC).", "r²SCAN+rVV10 single point (8 atoms, 378 k-points): 19 s on 16 vCPUs (AMD EPYC).", "Together these used 19 vCPU-minutes."]}}